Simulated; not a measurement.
{"formula": "Ca2Al3O5(OH)3", "space_group": "Cmce", "property": "lattice thermal conductivity", "of": {"temperature_K": 600}, "method": {"name": "the phonons' Boltzmann equation with three-phonon, four-phonon and isotope scattering, and wave-like tunnelling between branches, on forces from r²SCAN", "program": "The DFT code, phono3py 4.13 and FourPhonon 1.3, with our own scripts for the force constants", "known_error": "In our tests near 300 K, some in PBEsol, crystals that were too anharmonic for this method or had imaginary modes came out at 0.3 to 4 times the measured value."}, "notes": ["The crystal is taken as perfectly ordered, and any mixing of its elements on one kind of site, as in a solid solution, would usually lower the conductivity, and greatly if their masses differ widely.", "An element's sites are numbered in the order in which the structure lists them.", "Wavevectors q are in the reciprocal axes of the conventional cell.", "The remaining notes are on the crystal's structure and ground state.", "The gap in r²SCAN is typically 20 to 30% too narrow, by our tests."], "caution": "Some of these results are doubtful; see the notes after them.", "values": {"conductivity_W_per_m_K": null}, "structure": {"cell": {"a": 12.811, "b": 8.846, "c": 12.391}, "sites": [["Ca", "8d", 0.1417, 0, 0], ["Ca", "8f", 0, 0.2135, 0.3499], ["Al", "8e", 0.25, 0.1125, 0.25], ["Al", "16g", 0.1228, 0.1355, 0.6295], ["O", "8f", 0, 0.0334, 0.8888], ["O", "8f", 0, 0.0514, 0.6458], ["O", "16g", 0.1301, 0.2228, 0.4982], ["O", "16g", 0.1382, 0.2217, 0.225], ["O", "16g", 0.221, 0.0046, 0.3668], ["H", "8f", 0, 0.0131, 0.1813], ["H", "16g", 0.1729, 0.1582, 0.4514]], "relaxed_in": "r²SCAN", "starting_structure": "a calculated one from the Materials Project"}, "ground_state": {"method": "r²SCAN", "program": "dft", "energy_above_hull_meV_per_atom": 0, "magnetic_order": "none"}, "notes_on_the_results": {"notes": ["The conductivity isn't settled, since the calculation gives its phonons a mean width of 45.1% of their frequencies, counting none as over 100%, which is too wide for the method, whose limit is 8%. That width may be the method's error, since the crystal has stiff bonds, with phonons up to 3814 cm⁻¹, and where such bonds swing, as in a molecular ion, this method can overstate four-phonon scattering. Without four-phonon scattering, whose calculated rates are unsure once they are so high, the mean width would be 5.1%. The fitted force constants give no imaginary phonon.", "The solution itself came to 1.18 W/(m K), as a mean over directions. That and the figures below may be far off, and count as no values. In our tests, crystals that were too anharmonic mostly came out at 0.4 to 0.9 times their measured conductivities, but CuI at 4 times. The force constants were fitted to the forces in 36 randomly displaced supercells, with Born charges found by perturbation theory with r²SCAN.", "By direction, the solution came to 1.13 W/(m K) along a, 1.20 along b and 1.21 along c.", "The heat capacity is 3.13 MJ/(m³ K). In displacements as large as classical thermal motion's, the cubic forces are 23% of the harmonic ones. The strongest bonds set that figure, which says little of a loosely held atom. Over all the modes, most of which carry little heat, the phonons' widths are on average 45.1% of their frequencies, and would be 5.1% without four-phonon scattering. Four-phonon collisions make 76% of the scattering of those that carry the heat.", "Half of the heat is carried by phonons below 61 cm⁻¹, and nine tenths below 346, in a spectrum that reaches 3814 and whose widest gap runs from 1116 to 3372. Half is carried by free paths of over 1.5 nm, in modes that hold 0.33% of the heat capacity. Half is carried by phonons that are faster than 3.6 km/s, and half by those that live longer than 0.41 ps. These medians follow whichever modes still carry the heat, so more scattering can raise them.", "By frequency, in steps of 50 cm⁻¹ from zero, the shares of the heat are 36, 27, 10, 9, 4, 2, 2, 2, 2 and 2%, with 4% above 500. By branch, counted from the lowest at each wavevector, the first 6 carry 25, 25, 12, 1, 1 and 0%, and the other 186 together 37%.", "These are the 8 modes with the largest shares of the heat on this mesh of 90 wavevectors, each with its number of equivalent wavevectors, its frequency, speed and lifetime, and their joint share: branch 1 at q = (0, 0, 1/3), ×2, 36 cm⁻¹, 3.8 km/s, 2.2 ps, 6.0%; branch 3 at q = (0, 1/5, 0), ×2, 53 cm⁻¹, 6.7 km/s, 0.84 ps, 5.1%; branch 1 at q = (0, 1/5, 0), ×2, 31 cm⁻¹, 4.1 km/s, 2.2 ps, 5.0%; branch 1 at q = (1/3, 1/5, 0), ×4, 46 cm⁻¹, 3.9 km/s, 1.1 ps, 4.6%; branch 3 at q = (0, 0, 1/3), ×2, 61 cm⁻¹, 6.2 km/s, 0.60 ps, 4.3%; branch 2 at q = (0, 1/5, 0), ×2, 33 cm⁻¹, 4.3 km/s, 1.7 ps, 4.1%; branch 2 at q = (1/3, 1/5, 0), ×4, 47 cm⁻¹, 4.0 km/s, 0.88 ps, 3.8%; branch 2 at q = (1/3, 0, 0), ×2, 36 cm⁻¹, 4.0 km/s, 1.3 ps, 3.5%. The modes nearest Γ also stand for the longer waves that the mesh misses, so their shares, and those of the lowest frequencies, depend on the mesh. The four-phonon rates are sampled at random, so the lifetime and share of a mode that is scattered mostly that way can be far off.", "It would be 73% higher without four-phonon scattering, the same with one isotope of each element, and the same by relaxation times. Tunnelling between modes gives 87% of it, or 1.0 W/(m K), which is left out of the shares of the heat above. Our own correction for the longest sound waves, which phono3py's mesh samples poorly, gives 3% of the conductivity. In grains of 100 nm, whose walls scatter every phonon, it is 1.17 W/(m K), or 99% as much. That includes 1.0 W/(m K) of tunnelling, which was calculated again with the walls' scattering added to the modes' widths. Of the heat in those grains, tunnelling aside, half is carried below 61 cm⁻¹ and nine tenths below 349, and the lowest three branches carry 61%. With tunnelling, the conductivity within such a grain is 1.13 W/(m K) along a, 1.19 along b and 1.20 along c. Tunnelling isn't calculated again for the mean values without four-phonon scattering and with one isotope of each element, but is held at 1.0 W/(m K).", "By the fitted force constants, the lowest optical mode at Γ is 77 cm⁻¹, with 55% of its kinetic energy on Ca (37% on Ca2 and 18% on Ca1), 28% on O and 12% on Al; and the lowest mode of the waves that double the cell, at q = (0, 0, 1/2), is 52 cm⁻¹, moving the atoms mostly along a, with 41% of its kinetic energy on O (12% on O4), 32% on Ca (16% on Ca1 and 16% on Ca2) and 26% on Al (17% on Al2). A mode can be low because its atoms are heavy, so these shares needn't show which atom is held most loosely.", "At 600 K its phonons are strongly damped. Heat then also shifts their frequencies, which is left out, and can change the value by a third or more. The widths and the four-phonon share may be too high, and the conductivity too low, since the crystal has stiff bonds, with phonons up to 3814 cm⁻¹, and where such bonds swing, as in a molecular ion, this method can overstate four-phonon scattering. Hydrogen's zero-point motion is large, and its effect on the force constants is left out. In our test, r²SCAN gave LiH 1.5 times its measured conductivity, and NaH 3 times a pressed pellet's.", "A separate calculation of its harmonic spectrum, by frozen waves, found no imaginary mode at its own wavevectors."]}, "run_times": {"this_property": ["Drawing of randomly displaced supercells: 7 s on 4 vCPUs (AMD EPYC).", "r²SCAN single point, 40 runs: from 9 s (192 atoms, 2 k-points) to 88 s (320 atoms, 4 k-points) on 16 vCPUs, summing to 19 min.", "r²SCAN DFPT permittivity and Born charges with their ground state (64 atoms, 18 k-points, further k-points of its own for the field's response): 62 s on 16 vCPUs (Intel Xeon).", "phono3py and FourPhonon, phonon Boltzmann transport with three-phonon scattering and randomly sampled four-phonon processes, after a fit of force constants to given forces (64 atoms, 90 three-phonon q-points): 19 min on 16 vCPUs (AMD EPYC).", "Together these used 10 vCPU-hours."]}}